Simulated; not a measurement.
{"formula": "SrYCuSeS2", "space_group": "Cmcm", "property": "relaxed structure and formation energy", "method": {"name": "r²SCAN", "program": "dft", "known_error": "On compounds other than oxides and halides in our tests, it missed measured formation enthalpies by 0.06 eV per atom and volumes by 1.6% on average. Its competing phases and elements may have used one too. Put on one zero, their energies agreed within 0.13 meV per atom in nine of ten, but about one magnetic run in fifty ended in another state."}, "notes": ["A learned potential took the relaxation's first steps, and DFT finished it. No distortion of lower symmetry was looked for, except any that an order of spins or orbitals brings, so the crystal may be unstable against one.", "The hull is built from a list of measured and predicted phases of these elements, in the same method. Most of those were relaxed by a learned potential and then loosely by DFT, which in a few left the potential's cell as it was.", "In our tests the cohesive energies of 22 transition metals missed by 0.4 eV per atom on average, and a compound carries its elements' errors in proportion.", "Our list of phases has no other structure of this formula, so none was compared.", "r²SCAN puts Cu's and Ag's filled d levels too high, so such a compound's gap is typically 0.6 to 1.1 eV too narrow, and can close."], "caution": "Some of these results are doubtful; see the notes after them.", "values": {"formation_energy_eV_per_atom": -1.886, "energy_above_hull_meV_per_atom": 16, "cohesive_energy_eV_per_atom": 4.93, "band_gap_eV": 1.49, "gap_is_direct": false, "least_direct_gap_eV": 1.59, "density_g_per_cm3": 4.58, "volume_Å3_per_atom": 23.13, "magnetic_order": "none", "dimensions_of_bonding": 3, "is_polar": false, "nearest_neighbours_Å": {"Cu–S": 2.31, "Cu–Se": 2.48, "Y–S": 2.75, "Sr–S": 3.07}, "neighbours": {"Sr": "6 S (4 at 3.07 and 2 at 3.82 Å), 2 Se at 3.08 Å and 2 Cu at 3.43 Å", "Y": "4 S at 2.75 Å, 2 Se at 2.86 Å and 4 Cu at 3.32 Å [YS₄Se₂ octahedron]", "Cu": "2 S at 2.31 Å, 2 Se at 2.48 Å and 4 Y at 3.32 Å [CuS₂Se₂ tetrahedron]", "Se": "2 Cu at 2.48 Å (106° apart), 2 Y at 2.86 Å and 2 Sr at 3.08 Å", "S": "1 Cu at 2.31 Å, 2 Y at 2.75 Å and 3 Sr (2 at 3.07 and 1 at 3.82 Å)"}, "shortest_distances_of_other_pairs_Å": {"Sr–Sr": 3.97, "Y–Y": 3.97, "Cu–Cu": 3.97}, "lowest_mixture_of_other_formulas": [{"formula": "SrYCuS3", "space_group": "Pnma", "share_of_atoms": 0.667, "formation_energy_eV_per_atom": -1.954, "structure_is_by_analogy": true}, {"formula": "SrYCuSe3", "space_group": "Cmcm", "share_of_atoms": 0.333, "formation_energy_eV_per_atom": -1.799, "structure_is_by_analogy": true}], "energy_above_that_mixture_meV_per_atom": 16}, "structure": {"cell": {"a": 3.974, "b": 13.28, "c": 10.52}, "sites": [["Sr", "4c", 0, 0.2379, 0.25], ["Y", "4a", 0, 0, 0], ["Cu", "4c", 0, 0.5276, 0.25], ["Se", "4c", 0, 0.9156, 0.25], ["S", "8f", 0, 0.3689, 0.5734]], "relaxed_in": "r²SCAN", "before_relaxation": {"source": "a calculated one from the Open Quantum Materials Database", "space_group": "Cmcm", "cell": {"a": 3.979, "b": 13.389, "c": 10.535}, "sites": [["Sr", "4c", 0, 0.235, 0.25], ["Y", "4a", 0, 0, 0], ["Cu", "4c", 0, 0.5258, 0.25], ["Se", "4c", 0, 0.9128, 0.25], ["S", "8f", 0, 0.3695, 0.5732]]}}, "notes_on_the_results": {"notes": ["In a separate calculation of its elastic constants at 0 K, a strain lowered the structure's energy, so it came out mechanically unstable. These values are for it undistorted.", "Through its 2 Se and 6 S, Sr shares faces with 2 Sr, edges with 4 Sr, 6 Y and 3 Cu, and corners with 4 Y and 4 Cu. Through its 2 Se and 4 S, Y shares edges with 6 Sr, 2 Y and 4 Cu, and corners with 4 Sr and 2 Y (Y–Se–Y 134°). Through its 2 Se and 2 S, Cu shares edges with 3 Sr and 4 Y, and corners with 4 Sr and 2 Cu (Cu–Se–Cu 106°).", "The formation energy is relative to fcc Sr (ferromagnetic in r²SCAN, unlike the real metal; the moments lower that metal by about 8 meV per Sr atom), hcp Y (ferromagnetic in r²SCAN, unlike the real metal; the moments lower that metal by about 40 meV per Y atom), fcc Cu, trigonal Se and orthorhombic S₈.", "No moments survive from a start with parallel spins.", "The band gap is indirect, from Γ to the zone-boundary point k = (0, 1, 0). The least direct gap lies at the zone-boundary point k = (0, 1, 0). Here k is in the reciprocal axes of the conventional cell."]}, "run_times": {"relaxation_and_ground_state": ["The learned potential PET-MAD, first guess at the structure, which DFT may not use (12 atoms): 10 s on 4 vCPUs (AMD EPYC).", "r²SCAN single point, 2 runs (12 atoms): 20 s (180 k-points) and 31 s (48 k-points, spin-polarised) on 4 vCPUs (AMD EPYC).", "r²SCAN relaxation (12 atoms, 48 k-points, 5 steps): 56 s on 4 vCPUs (AMD EPYC).", "r²SCAN single point with band energies, 2 runs (12 atoms, 48 k-points): 11 s (bands at 8 k-points) and 33 s (bands at 50 k-points) on 4 vCPUs (AMD EPYC).", "Together these used 11 vCPU-minutes."]}}